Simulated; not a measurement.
{"formula": "Ru5Rh", "space_group": "Amm2", "property": "optical response and colour of a metal", "method": {"name": "r²SCAN", "program": "dft", "known_error": "In our tests on 21 metals, its reflectance near 633 nm missed the measured one by 4 percentage points in the median, but by 19 to 28 in copper, TiN and AuAl₂, and in an earlier test by 38 in VN."}, "notes": ["The spectrum is that of independent particles, without local fields or spin–orbit coupling. The free electrons' damping isn't calculated, but taken as 0.1 eV. The transitions between bands are smeared by 0.1 eV, and their lifetimes, which would smooth peaks and dips, are left out.", "A reflectance is a flat surface's at normal incidence, and the colour is that of its mirror reflection in daylight. They and ε are means over polarisations. The film is free-standing and has that mean ε, and the sunlight is AM1.5G. The sphere is far smaller than the wavelength, and a value for a range is a mean over photon energy.", "The lowest plasmon is taken as the first energy at which ε₁ rises through zero with an ε₂ under 2, or under 5 if that zero is sharp. The strongest peak of energy loss can lie far higher. Over 8 eV ε₁ often grazes zero, so the plasmon can be many eV wide, and another zero could have counted. Its energy hasn't been tested against measurement."], "structure": {"cell": {"a": 4.272, "b": 2.702, "c": 14.051}, "sites": [["Ru", "2a", 0, 0, 0], ["Ru", "2a", 0, 0, 0.3321], ["Ru", "2a", 0, 0, 0.6664], ["Ru", "2b", 0.5, 0, 0.112], ["Ru", "2b", 0.5, 0, 0.775], ["Rh", "2b", 0.5, 0, 0.4442]], "relaxed_in": "r²SCAN", "starting_structure": "a calculated one from the Alexandria database"}, "values": {"unscreened_plasma_energy_of_free_electrons_eV": 7.08, "least_unscreened_plasma_energy_over_polarisations_eV": 5.97, "polarisation_of_plasmon_and_onset": "along b", "lowest_plasmon_eV": 10.56, "interband_onset_eV": null, "reflectance_percent": {"450 nm": 73, "550 nm": 72, "633 nm": 69, "650 nm": 69}, "permittivity_at_633_nm": {"ε1": -0.74, "ε2": 54}, "interband_ε2": {"0.5 eV": 151, "0.75 eV": 71, "1 eV": 53, "1.25 eV": 45, "1.5 eV": 47, "2 eV": 53, "3 eV": 34, "5 eV": 8.4}, "plasmonic_quality_−ε1/ε2_at_633_nm": 0.01, "colour_CIELAB": {"L*": 88, "a*": -2, "b*": -1, "C*": 2}, "sunlight_absorbed_by_an_opaque_piece_percent": 26, "daylight_through_a_10_nm_film_percent": 6, "width_of_hyperbolic_range_eV": 0.0, "absorption_of_a_small_sphere_in_water_um2_per_um3": {"400 to 700 nm": 5.4, "700 to 1350 nm": 2.6}, "mean_interband_ε2_from_800_to_2500_nm": 63}, "ground_state": {"method": "r²SCAN", "program": "dft", "energy_above_hull_meV_per_atom": 0, "magnetic_order": "none"}, "notes_on_the_results": {"notes": ["The free electrons' plasma energy is 7.08 eV (7.4 along a, 7.8 along b and 6.0 along c). The plasmon is given for light polarised along b, where the crystal conducts best. That polarisation's ε₁ first rises through zero at 1.27 eV, but with an ε₂ of 39 that is too damped to count as a plasmon. The lowest zero that is sharp, or has little loss, is the plasmon at 10.56 eV.", "Up to 8 eV, the mean ε₂ of the transitions between bands has a local peak of 57 at 2.2 eV. For light polarised along b, the ε₂ of the transitions between bands is already over 1 at 0.3 eV, the lowest energy that is looked at, so no onset is given. A clear window, in which it stays under 1 just above the plasmon, is looked for only where the plasmon lies under 5 eV.", "At 633 nm, by axis, ε is −20 + 48i along a, 7.9 + 58i along b and 9.4 + 56i along c. Depending on the polarisation, it reflects 74% along a, 67% along b and 67% along c, a contrast of 7 points.", "The absorption of a small sphere of it in water has no strong, clear peak between 0.5 and 5 eV, but rises to 31 μm² per μm³ by 5 eV. The sphere's plasmon needs ε₁ near −3.5 and a small ε₂.", "From 1.28 eV to 2.19 eV, ε₁ is negative for one polarisation and positive for another. But to count as hyperbolic it has to be larger in size than ε₂ in both, and no such range is 0.05 eV wide. Within that stretch it comes nearest at 1.55 eV, where ε is −27 + 52i along a, 12 + 47i along b and 10 + 47i along c."]}, "run_times": {"this_property": ["r²SCAN single point with independent-particle optics (6 atoms, 800 k-points, 400-point k-mesh for the optics, 107 bands, k·p interpolation between the k-points): 3.6 min on 4 vCPUs (Intel Xeon)."]}}